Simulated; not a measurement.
{"formula": "YRh2In", "space_group": "Fm-3m", "property": "optical response and colour of a metal", "method": {"name": "r²SCAN", "program": "dft", "known_error": "In our tests on 21 metals, its reflectance near 633 nm missed the measured one by 4 percentage points in the median, but by 19 to 28 in copper, TiN and AuAl₂, and in an earlier test by 38 in VN."}, "notes": ["The spectrum is that of independent particles, without local fields or spin–orbit coupling. The free electrons' damping isn't calculated, but taken as 0.1 eV. The transitions between bands are smeared by 0.1 eV, and their lifetimes, which would smooth peaks and dips, are left out.", "A reflectance is a flat surface's at normal incidence, and the colour is that of its mirror reflection in daylight. They and ε are means over polarisations. The film is free-standing and has that mean ε, and the sunlight is AM1.5G. The sphere is far smaller than the wavelength, and a value for a range is a mean over photon energy. The dip is the lowest clear local minimum from 390 to 750 nm, and its place is only rough.", "The lowest plasmon is taken as the first energy at which ε₁ rises through zero with an ε₂ under 2, or under 5 if that zero is sharp. The strongest peak of energy loss can lie far higher. Over 8 eV ε₁ often grazes zero, so the plasmon can be many eV wide, and another zero could have counted. Its energy hasn't been tested against measurement."], "values": {"unscreened_plasma_energy_of_free_electrons_eV": 3.04, "lowest_plasmon_eV": 12.64, "interband_onset_eV": null, "reflectance_percent": {"450 nm": 45, "550 nm": 49, "633 nm": 41, "650 nm": 42}, "permittivity_at_633_nm": {"ε1": 2.3, "ε2": 11}, "dip_in_reflectance": {"wavelength_nm": 630, "reflectance_percent": 41}, "interband_ε2": {"0.5 eV": 60, "0.75 eV": 51, "1 eV": 44, "1.25 eV": 38, "1.5 eV": 26, "2 eV": 12, "3 eV": 12, "5 eV": 6.9}, "colour_CIELAB": {"L*": 74, "a*": -7, "b*": 2, "C*": 7}, "sunlight_absorbed_by_an_opaque_piece_percent": 43, "daylight_through_a_10_nm_film_percent": 29, "absorption_of_a_small_sphere_in_water_um2_per_um3": {"400 to 700 nm": 18, "700 to 1350 nm": 5.4}, "mean_interband_ε2_from_800_to_2500_nm": 43}, "structure": {"cell": {"a": 6.599}, "sites": [["Y", "4a", 0, 0, 0], ["Rh", "8c", 0.25, 0.25, 0.25], ["In", "4b", 0.5, 0.5, 0.5]], "relaxed_in": "r²SCAN", "starting_structure": "a calculated one from the Materials Project"}, "ground_state": {"method": "r²SCAN", "program": "dft", "energy_above_hull_meV_per_atom": 0, "magnetic_order": "none"}, "notes_on_the_results": {"notes": ["The mean ε₁ first rises through zero at 0.57 eV, but with an ε₂ of 62 that is too damped to count as a plasmon. The lowest zero that is sharp, or has little loss, is the plasmon at 12.64 eV.", "Up to 8 eV, the mean ε₂ of the transitions between bands has local peaks of 17 at 2.3 eV and 9.6 at 5.5 eV. It is already over 1 at 0.3 eV, the lowest energy that is looked at, so no onset is given. A clear window, in which it stays under 1 just above the plasmon, is looked for only where the plasmon lies under 5 eV.", "Between 0.5 and 5 eV, a small sphere of it in water absorbs with its most prominent peak at 3.96 eV, where its cross-section for each volume is 54 μm² per μm³ and ε is −0.98 + 7.0i. The sphere's plasmon needs ε₁ near −3.5 and a small ε₂."]}, "run_times": {"this_property": ["r²SCAN single point with independent-particle optics (4 atoms, 1,024 k-points, 37 empty bands): 6.3 min on 4 vCPUs (AMD EPYC)."]}}